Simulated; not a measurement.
{"formula": "RbCu2NiCl8", "space_group": "P-3", "property": "electric field gradients and quadrupole couplings", "method": {"name": "r²SCAN+U+rVV10 (U = 3 eV on Cu and 2.4 eV on Ni)", "program": "our DFT code", "known_error": "In our tests on 74 crystals, none a known magnet or with a U, 83 quadrupole couplings lay typically 10% from the measured ones, but small ones can be far off, and in four salts with nearly degenerate d orbitals Fe's Mössbauer splittings were mostly 1.6 to 3 times too large."}, "notes": ["The gradients are for atoms at rest. Vzz is the tensor's principal value of largest size. A coupling is the size of eQVzz/h, for the isotope's tabulated quadrupole moment Q (Stone, IAEA, INDC(NDS)-0833, 2021). A site's number counts its element's sites in the structure's order.", "The gradient at Ni is less sure than the known error says. In our repeats of gradients over 0.3 × 10²¹ V/m² that passed our other checks, our DFT code's and VASP's sizes differed by over a quarter at 17 of 48 sites of Ni and 12 of 44 of Ir, against 4% of all others.", "The gradients are those of the magnetic state, whose order, uneven filling of the orbitals or slight distortion can give a site a gradient or an asymmetry that the structure's symmetry forbids. Where it makes a site's atoms differ, the largest is given. An NQR line leaves out the hyperfine field of that order, which would split it.", "The remaining notes are on the crystal's structure and ground state.", "r²SCAN+U+rVV10 can choose the wrong magnetic order, or give one to a crystal that really has none."], "caution": "The crystal's structure or ground state is in some doubt; see the notes after the results.", "values": {"sites": {"Rb": {"Vzz_1e21_V_per_m2": -0.32, "asymmetry": 0.0, "isotope": "87Rb", "quadrupole_coupling_size_MHz": 1.03, "highest_NQR_line_MHz": 0.515}, "Cu": {"Vzz_1e21_V_per_m2": 20.1, "asymmetry": 0.0, "Vzz_axis": "along c (towards a neighbouring Cl)", "isotope": "63Cu", "quadrupole_coupling_size_MHz": 107, "highest_NQR_line_MHz": 53.5}, "Ni": {"Vzz_1e21_V_per_m2": -0.39, "asymmetry": 0.0, "isotope": "61Ni", "quadrupole_coupling_size_MHz": 1.54, "highest_NQR_line_MHz": 0.772}, "Cl1": {"Vzz_1e21_V_per_m2": 20.0, "asymmetry": 0.0, "isotope": "35Cl", "quadrupole_coupling_size_MHz": 39.4, "highest_NQR_line_MHz": 19.7}, "Cl2": {"Vzz_1e21_V_per_m2": 12.7, "asymmetry": 0.78, "isotope": "35Cl", "quadrupole_coupling_size_MHz": 25.1, "highest_NQR_line_MHz": 13.8}}}, "structure": {"cell": {"a": 6.111, "c": 8.459}, "sites": [["Rb", "1a", 0, 0, 0], ["Cu", "2d", "1/3", "2/3", 0.286], ["Ni", "1b", 0, 0, 0.5], ["Cl", "2d", "1/3", "2/3", 0.0282], ["Cl", "6g", -0.0246, 0.3002, 0.3355]], "relaxed_in": "r²SCAN+U+rVV10 (U = 3 eV on Cu and 2.4 eV on Ni)", "starting_structure": "a calculated one from the Alexandria database"}, "ground_state": {"method": "r²SCAN+U+rVV10", "program": "our DFT code", "energy_above_hull_meV_per_atom": 132, "magnetic_order": "ferrimagnetic"}, "notes_on_the_results": {"notes": ["By Löwdin's projections, Cu's d orbitals hold 9.40 electrons, and dxy + dx²−y² − (dxz + dyz)/2 − dz² is +0.43, with z along the axis of Vzz. These counts move charge from anions to cations, so they compare only between sites with like neighbours, and to about 0.03 electron. A positive imbalance makes Vzz more positive, but uneven p orbitals, which aren't counted, often outweigh it.", "At Rb, Ni, Cl1 and Cl2, a coarser mesh of k-points may change the gradient by up to a quarter, or by 0.04 × 10²¹ V/m² where it is small.", "The remaining notes are on the crystal's structure and ground state.", "The electrons with a U may settle in several states, and this is the lowest that a search found in this cell.", "The crystal comes out as a metal with its U, which suits insulators: a U favours moments, and an order of charges or orbitals that would open a gap can be missed."]}, "run_times": {"this_property": ["Our DFT code, r²SCAN+U+rVV10 single point with electric field gradients, 2 runs (12 atoms, spin-polarised): 33 s (384 k-points) and 47 s (648 k-points) on 16 vCPUs (AMD EPYC).", "Our DFT code, r²SCAN+U+rVV10 single point (12 atoms, 384 k-points, spin-polarised): 70 s on 16 vCPUs (Intel Xeon).", "Together these used 40 vCPU-minutes."]}}